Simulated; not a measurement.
{"series": "Hyperfine couplings: single H atoms in oxygen vacancies in amorphous InGaZnO₄", "what_changes": "its density, by the room that its melt was given", "about": "These values are gathered from the members' own records, and the series may have further members that aren't given here. A pair of members is compared in the methods that have both. The methods disagree on it if two put it in opposite orders, each by more than any stated margin, and it's otherwise too close to tell if one is within that margin. Signs are counted likewise. A percentage is null where the mean size is within the margin. Agreement between methods doesn't show that they're right.", "quantities": [{"quantity": "the mean over a film of the standard deviation of the whole ESR pattern at charge 0 (with one electron trapped on metals), in mT", "methods_and_checks": ["Plane-wave PAW DFT in VASP 6.6.1, with the potentials In_d, Ga_d_GW, Zn, O and H, at 450 eV, in a periodic amorphous cell of about 72 metal atoms, made self-consistent at the one k-point (¼, ¼, ¼). Each run begins with a rough one in PBEsol, which in a charged cell gives a BRMIX warning, as it starts from neutral atoms. Every run is a single point at a structure that r²SCAN relaxed in our DFT code, in a cell that a learned potential had quenched. A defect's structure is a minimum from a search about one site. It needn't be the lowest there, nor its charge the stable one. The cell has one defect for about 100 O, and a uniform background cancels any charge. Its O are matched to the perfect film's by the least movement, which also names any vacant site, and a distance from the defect is from the nearest of that site and its H. r²SCAN and LAK are meta-GGAs, and HSE06 is a screened hybrid. A hyperfine coupling, as ESR or ENDOR sees it, is between the cell's one unpaired electron and a nucleus, with the atoms at rest, scalar relativity and no spin–orbit coupling. It has an isotropic (Fermi contact) part and a dipolar one, and its principal values include both. The core's polarisation is included for O, and left out for the metals. The nuclear g-factors are 5.586 for ¹H, −0.758 for ¹⁷O, 1.231 for ¹¹⁵In, 1.344 for ⁶⁹Ga and 0.350 for ⁶⁷Zn, from PySCF's table. An atom's spin is that within its own sphere, so the atoms' spins add up to less than one, and H's small sphere holds only about 37% of a neutral H atom's. The spread is the share of the atoms over which the spin lies, by the participation ratio of their spins' sizes. The pattern's standard deviation is that in field of all the ESR lines together, resolved splittings included, from the couplings of all the cell's In, Ga and H, taken as those isotopes, over all directions, at a g of 2 and in a much greater field. It isn't one line's width, and where one nucleus gives most of it, ESR may see separate lines. In, Ga and Zn count as bonded to O within 2.65, 2.35 and 2.5 Å, and to H within 2.45, 2.2 and 2.25, and H to O within 1.3. Such a form is almost never the stable one, and many sites have none. Of about 2,100, 99% lay over the mean of the two neighbouring charges in HSE06, and a neutral H atom by 1.7 to 3.2 eV. In eight small radicals in r²SCAN, each element's largest principal values were on average within 3% of those of PySCF with all electrons. In another, whose spin lies in a p orbital of O, r²SCAN's isotropic part there was 50% too large, and HSE06's 4%. At a Zn with spin in its d shell, the core's term that is left out can exceed the isotropic coupling. In six defects' cells in r²SCAN, four k-points moved the largest isotropic coupling by at most 3%, though in three the gap closed, so a larger cell, which wasn't tried, might not hold the electron so. LAK's and HSE06's values are at r²SCAN's structure, and would differ at their own. No second code has repeated a film. Against the largest principal values at ten nuclei, of interstitial Zn in ZnSe, H in CaF₂, muonium in MgO and the radicals ZnH, GaO and InO, HSE06's median miss was 5%, with eight within 30%, which passes our bars of 15% and three quarters. r²SCAN's was 5%, and LAK's 6%. But the only Ga and In among them, in GaO and InO, were 46 and 68% too small in HSE06, 30 and 44% in r²SCAN, and 10 and 12% in LAK. We found no measured coupling of a vacancy, or in a film. Sites with no such form, which can be most of them, give no value. Two sites that lead to one form count once, and a quantity is over those that have it in all its methods. The methods share their atoms, so they can agree on a difference that is only the sample's scatter."], "members": [{"member": "5.84 g/cm³, cooled at 10 K/ps", "note": "Over 34 values, with a standard error of about 41.7. In 13, the form lies over another that a wider search found at its site. In 4, the form relaxes to another structure in HSE06. In 24, the form is shallow in r²SCAN, and may ionise in a larger cell. In 5, the form is a separate and much higher structure. In 1, the form relaxes to another structure in HSE06, and ionises.", "r²SCAN": 314.1, "LAK": 324.6, "HSE06": 339.9}, {"member": "5.53 g/cm³, cooled at 10 K/ps", "note": "Over 26 values, with a standard error of about 44.3. In 7, the form lies over another that a wider search found at its site. In 14, the form is shallow in r²SCAN, and may ionise in a larger cell. In 3, the form relaxes to another structure in HSE06.", "r²SCAN": 415.2, "LAK": 428.8, "HSE06": 443.3}, {"note": "Over 29 values, with a standard error of about 47.6. In 12, the form is shallow in r²SCAN, and may ionise in a larger cell. In 9, the form lies over another that a wider search found at its site. In 2, the form is a separate and much higher structure. In 1, the form relaxes to another structure in HSE06."}, {"member": "4.75 g/cm³, cooled at 10 K/ps", "note": "Over 25 values, with a standard error of about 55.2. In 8, the form is shallow in r²SCAN, and may ionise in a larger cell. In 2, the form is a separate and much higher structure. In 5, the form lies over another that a wider search found at its site.", "r²SCAN": 461.9, "LAK": 466.3, "HSE06": 482.5}]}, {"quantity": "the mean over a film of ¹H's isotropic coupling at an H that isn't a hydroxyl's at charge 0 (with one electron trapped on metals), in MHz", "methods_and_checks": ["Plane-wave PAW DFT in VASP 6.6.1, with the potentials In_d, Ga_d_GW, Zn, O and H, at 450 eV, in a periodic amorphous cell of about 72 metal atoms, made self-consistent at the one k-point (¼, ¼, ¼). Each run begins with a rough one in PBEsol, which in a charged cell gives a BRMIX warning, as it starts from neutral atoms. Every run is a single point at a structure that r²SCAN relaxed in our DFT code, in a cell that a learned potential had quenched. A defect's structure is a minimum from a search about one site. It needn't be the lowest there, nor its charge the stable one. The cell has one defect for about 100 O, and a uniform background cancels any charge. Its O are matched to the perfect film's by the least movement, which also names any vacant site, and a distance from the defect is from the nearest of that site and its H. r²SCAN and LAK are meta-GGAs, and HSE06 is a screened hybrid. A hyperfine coupling, as ESR or ENDOR sees it, is between the cell's one unpaired electron and a nucleus, with the atoms at rest, scalar relativity and no spin–orbit coupling. It has an isotropic (Fermi contact) part and a dipolar one, and its principal values include both. The core's polarisation is included for O, and left out for the metals. The nuclear g-factors are 5.586 for ¹H, −0.758 for ¹⁷O, 1.231 for ¹¹⁵In, 1.344 for ⁶⁹Ga and 0.350 for ⁶⁷Zn, from PySCF's table. An atom's spin is that within its own sphere, so the atoms' spins add up to less than one, and H's small sphere holds only about 37% of a neutral H atom's. The spread is the share of the atoms over which the spin lies, by the participation ratio of their spins' sizes. The pattern's standard deviation is that in field of all the ESR lines together, resolved splittings included, from the couplings of all the cell's In, Ga and H, taken as those isotopes, over all directions, at a g of 2 and in a much greater field. It isn't one line's width, and where one nucleus gives most of it, ESR may see separate lines. In, Ga and Zn count as bonded to O within 2.65, 2.35 and 2.5 Å, and to H within 2.45, 2.2 and 2.25, and H to O within 1.3. Such a form is almost never the stable one, and many sites have none. Of about 2,100, 99% lay over the mean of the two neighbouring charges in HSE06, and a neutral H atom by 1.7 to 3.2 eV. In eight small radicals in r²SCAN, each element's largest principal values were on average within 3% of those of PySCF with all electrons. In another, whose spin lies in a p orbital of O, r²SCAN's isotropic part there was 50% too large, and HSE06's 4%. At a Zn with spin in its d shell, the core's term that is left out can exceed the isotropic coupling. In six defects' cells in r²SCAN, four k-points moved the largest isotropic coupling by at most 3%, though in three the gap closed, so a larger cell, which wasn't tried, might not hold the electron so. LAK's and HSE06's values are at r²SCAN's structure, and would differ at their own. No second code has repeated a film. Against the largest principal values at ten nuclei, of interstitial Zn in ZnSe, H in CaF₂, muonium in MgO and the radicals ZnH, GaO and InO, HSE06's median miss was 5%, with eight within 30%, which passes our bars of 15% and three quarters. r²SCAN's was 5%, and LAK's 6%. But the only Ga and In among them, in GaO and InO, were 46 and 68% too small in HSE06, 30 and 44% in r²SCAN, and 10 and 12% in LAK. We found no measured coupling of a vacancy, or in a film. Sites with no such form, which can be most of them, give no value. Two sites that lead to one form count once, and a quantity is over those that have it in all its methods. The methods share their atoms, so they can agree on a difference that is only the sample's scatter."], "members": [{"member": "5.84 g/cm³, cooled at 10 K/ps", "note": "Over 34 values, with a standard error of about 13. In 13, the form lies over another that a wider search found at its site. In 4, the form relaxes to another structure in HSE06. In 24, the form is shallow in r²SCAN, and may ionise in a larger cell. In 5, the form is a separate and much higher structure. In 1, the form relaxes to another structure in HSE06, and ionises.", "r²SCAN": 78.0, "LAK": 72.0, "HSE06": 70.0}, {"member": "5.53 g/cm³, cooled at 10 K/ps", "note": "Over 26 values, with a standard error of about 11. In 7, the form lies over another that a wider search found at its site. In 14, the form is shallow in r²SCAN, and may ionise in a larger cell. In 3, the form relaxes to another structure in HSE06.", "r²SCAN": 68.0, "LAK": 64.0, "HSE06": 60.0}, {"note": "Over 29 values, with a standard error of about 12. In 12, the form is shallow in r²SCAN, and may ionise in a larger cell. In 9, the form lies over another that a wider search found at its site. In 2, the form is a separate and much higher structure. In 1, the form relaxes to another structure in HSE06.", "r²SCAN": 60.0, "LAK": 58.0, "HSE06": 53.0}, {"member": "4.75 g/cm³, cooled at 10 K/ps", "note": "Over 25 values, with a standard error of about 10. In 8, the form is shallow in r²SCAN, and may ionise in a larger cell. In 2, the form is a separate and much higher structure. In 5, the form lies over another that a wider search found at its site.", "r²SCAN": 39.0, "LAK": 37.0, "HSE06": 33.0}], "agreement": {"margin": 18.0, "all methods": {"on_each_member's_sign": {"agree": 4, "disagree": 0}, "on_each_pair's_order": {"agree": 3, "disagree": 0, "too_close_to_tell": 3}}, "LAK against r²SCAN": {"on_each_member's_sign": {"agree": 4, "disagree": 0}, "on_each_pair's_order": {"agree": 3, "disagree": 0, "too_close_to_tell": 3}, "mean_difference": -3.5, "mean_absolute_difference_as_percent_of_the_mean_size": 5.7, "mean_absolute_difference_in_changes_between_members_as_percent_of_their_mean_size": 11.2}, "HSE06 against r²SCAN": {"on_each_member's_sign": {"agree": 4, "disagree": 0}, "on_each_pair's_order": {"agree": 3, "disagree": 0, "too_close_to_tell": 3}, "mean_difference": -7.25, "mean_absolute_difference_as_percent_of_the_mean_size": 11.8, "mean_absolute_difference_in_changes_between_members_as_percent_of_their_mean_size": 5.6}}}, {"quantity": "the mean over a film of ¹¹⁵In's isotropic coupling at the metal with the most spin at charge 0 (with one electron trapped on metals), in MHz", "methods_and_checks": ["Plane-wave PAW DFT in VASP 6.6.1, with the potentials In_d, Ga_d_GW, Zn, O and H, at 450 eV, in a periodic amorphous cell of about 72 metal atoms, made self-consistent at the one k-point (¼, ¼, ¼). Each run begins with a rough one in PBEsol, which in a charged cell gives a BRMIX warning, as it starts from neutral atoms. Every run is a single point at a structure that r²SCAN relaxed in our DFT code, in a cell that a learned potential had quenched. A defect's structure is a minimum from a search about one site. It needn't be the lowest there, nor its charge the stable one. The cell has one defect for about 100 O, and a uniform background cancels any charge. Its O are matched to the perfect film's by the least movement, which also names any vacant site, and a distance from the defect is from the nearest of that site and its H. r²SCAN and LAK are meta-GGAs, and HSE06 is a screened hybrid. A hyperfine coupling, as ESR or ENDOR sees it, is between the cell's one unpaired electron and a nucleus, with the atoms at rest, scalar relativity and no spin–orbit coupling. It has an isotropic (Fermi contact) part and a dipolar one, and its principal values include both. The core's polarisation is included for O, and left out for the metals. The nuclear g-factors are 5.586 for ¹H, −0.758 for ¹⁷O, 1.231 for ¹¹⁵In, 1.344 for ⁶⁹Ga and 0.350 for ⁶⁷Zn, from PySCF's table. An atom's spin is that within its own sphere, so the atoms' spins add up to less than one, and H's small sphere holds only about 37% of a neutral H atom's. The spread is the share of the atoms over which the spin lies, by the participation ratio of their spins' sizes. The pattern's standard deviation is that in field of all the ESR lines together, resolved splittings included, from the couplings of all the cell's In, Ga and H, taken as those isotopes, over all directions, at a g of 2 and in a much greater field. It isn't one line's width, and where one nucleus gives most of it, ESR may see separate lines. In, Ga and Zn count as bonded to O within 2.65, 2.35 and 2.5 Å, and to H within 2.45, 2.2 and 2.25, and H to O within 1.3. Such a form is almost never the stable one, and many sites have none. Of about 2,100, 99% lay over the mean of the two neighbouring charges in HSE06, and a neutral H atom by 1.7 to 3.2 eV. In eight small radicals in r²SCAN, each element's largest principal values were on average within 3% of those of PySCF with all electrons. In another, whose spin lies in a p orbital of O, r²SCAN's isotropic part there was 50% too large, and HSE06's 4%. At a Zn with spin in its d shell, the core's term that is left out can exceed the isotropic coupling. In six defects' cells in r²SCAN, four k-points moved the largest isotropic coupling by at most 3%, though in three the gap closed, so a larger cell, which wasn't tried, might not hold the electron so. LAK's and HSE06's values are at r²SCAN's structure, and would differ at their own. No second code has repeated a film. Against the largest principal values at ten nuclei, of interstitial Zn in ZnSe, H in CaF₂, muonium in MgO and the radicals ZnH, GaO and InO, HSE06's median miss was 5%, with eight within 30%, which passes our bars of 15% and three quarters. r²SCAN's was 5%, and LAK's 6%. But the only Ga and In among them, in GaO and InO, were 46 and 68% too small in HSE06, 30 and 44% in r²SCAN, and 10 and 12% in LAK. We found no measured coupling of a vacancy, or in a film. Sites with no such form, which can be most of them, give no value. Two sites that lead to one form count once, and a quantity is over those that have it in all its methods. The methods share their atoms, so they can agree on a difference that is only the sample's scatter."], "members": [{"member": "5.84 g/cm³, cooled at 10 K/ps", "note": "Over 21 values, with a standard error of about 419. In 16, the form is shallow in r²SCAN, and may ionise in a larger cell. In 8, the form lies over another that a wider search found at its site. In 3, the form is a separate and much higher structure. In 3, the form relaxes to another structure in HSE06. In 1, the form relaxes to another structure in HSE06, and ionises.", "r²SCAN": 4369.0, "LAK": 4527.0, "HSE06": 4753.0}, {"member": "5.53 g/cm³, cooled at 10 K/ps", "note": "Over 21 values, with a standard error of about 360. In 11, the form is shallow in r²SCAN, and may ionise in a larger cell. In 6, the form lies over another that a wider search found at its site. In 1, the form relaxes to another structure in HSE06.", "r²SCAN": 4765.0, "LAK": 4929.0, "HSE06": 5100.0}, {"note": "Over 16 values, with a standard error of about 378. In 7, the form is shallow in r²SCAN, and may ionise in a larger cell. In 3, the form lies over another that a wider search found at its site. In 1, the form is a separate and much higher structure."}, {"member": "4.75 g/cm³, cooled at 10 K/ps", "note": "Over 18 values, with a standard error of about 372. In 4, the form is shallow in r²SCAN, and may ionise in a larger cell. In 3, the form lies over another that a wider search found at its site. In 1, the form is a separate and much higher structure.", "r²SCAN": 5872.0, "LAK": 5948.0, "HSE06": 6136.0}]}, {"quantity": "the mean over a film of ⁶⁹Ga's isotropic coupling at the metal with the most spin at charge 0 (with one electron trapped on metals), in MHz", "methods_and_checks": ["Plane-wave PAW DFT in VASP 6.6.1, with the potentials In_d, Ga_d_GW, Zn, O and H, at 450 eV, in a periodic amorphous cell of about 72 metal atoms, made self-consistent at the one k-point (¼, ¼, ¼). Each run begins with a rough one in PBEsol, which in a charged cell gives a BRMIX warning, as it starts from neutral atoms. Every run is a single point at a structure that r²SCAN relaxed in our DFT code, in a cell that a learned potential had quenched. A defect's structure is a minimum from a search about one site. It needn't be the lowest there, nor its charge the stable one. The cell has one defect for about 100 O, and a uniform background cancels any charge. Its O are matched to the perfect film's by the least movement, which also names any vacant site, and a distance from the defect is from the nearest of that site and its H. r²SCAN and LAK are meta-GGAs, and HSE06 is a screened hybrid. A hyperfine coupling, as ESR or ENDOR sees it, is between the cell's one unpaired electron and a nucleus, with the atoms at rest, scalar relativity and no spin–orbit coupling. It has an isotropic (Fermi contact) part and a dipolar one, and its principal values include both. The core's polarisation is included for O, and left out for the metals. The nuclear g-factors are 5.586 for ¹H, −0.758 for ¹⁷O, 1.231 for ¹¹⁵In, 1.344 for ⁶⁹Ga and 0.350 for ⁶⁷Zn, from PySCF's table. An atom's spin is that within its own sphere, so the atoms' spins add up to less than one, and H's small sphere holds only about 37% of a neutral H atom's. The spread is the share of the atoms over which the spin lies, by the participation ratio of their spins' sizes. The pattern's standard deviation is that in field of all the ESR lines together, resolved splittings included, from the couplings of all the cell's In, Ga and H, taken as those isotopes, over all directions, at a g of 2 and in a much greater field. It isn't one line's width, and where one nucleus gives most of it, ESR may see separate lines. In, Ga and Zn count as bonded to O within 2.65, 2.35 and 2.5 Å, and to H within 2.45, 2.2 and 2.25, and H to O within 1.3. Such a form is almost never the stable one, and many sites have none. Of about 2,100, 99% lay over the mean of the two neighbouring charges in HSE06, and a neutral H atom by 1.7 to 3.2 eV. In eight small radicals in r²SCAN, each element's largest principal values were on average within 3% of those of PySCF with all electrons. In another, whose spin lies in a p orbital of O, r²SCAN's isotropic part there was 50% too large, and HSE06's 4%. At a Zn with spin in its d shell, the core's term that is left out can exceed the isotropic coupling. In six defects' cells in r²SCAN, four k-points moved the largest isotropic coupling by at most 3%, though in three the gap closed, so a larger cell, which wasn't tried, might not hold the electron so. LAK's and HSE06's values are at r²SCAN's structure, and would differ at their own. No second code has repeated a film. Against the largest principal values at ten nuclei, of interstitial Zn in ZnSe, H in CaF₂, muonium in MgO and the radicals ZnH, GaO and InO, HSE06's median miss was 5%, with eight within 30%, which passes our bars of 15% and three quarters. r²SCAN's was 5%, and LAK's 6%. But the only Ga and In among them, in GaO and InO, were 46 and 68% too small in HSE06, 30 and 44% in r²SCAN, and 10 and 12% in LAK. We found no measured coupling of a vacancy, or in a film. Sites with no such form, which can be most of them, give no value. Two sites that lead to one form count once, and a quantity is over those that have it in all its methods. The methods share their atoms, so they can agree on a difference that is only the sample's scatter."], "members": [{"member": "5.84 g/cm³, cooled at 10 K/ps", "note": "Over 9 values, with a standard error of about 281. In 2, the form lies over another that a wider search found at its site. In 1, the form relaxes to another structure in HSE06. In 7, the form is shallow in r²SCAN, and may ionise in a larger cell. In 1, the form is a separate and much higher structure.", "r²SCAN": 2448.0, "LAK": 2609.0, "HSE06": 2558.0}, {"member": "5.53 g/cm³, cooled at 10 K/ps", "note": "Over 4 values, with a standard error of about 468. In 1, the form lies over another that a wider search found at its site. In 2, the form is shallow in r²SCAN, and may ionise in a larger cell. In 2, the form relaxes to another structure in HSE06.", "r²SCAN": 2083.0, "LAK": 2199.0, "HSE06": 2178.0}, {"note": "Over 12 values, with a standard error of about 300. In 5, the form is shallow in r²SCAN, and may ionise in a larger cell. In 5, the form lies over another that a wider search found at its site. In 1, the form is a separate and much higher structure. In 1, the form relaxes to another structure in HSE06.", "r²SCAN": 1800.0, "LAK": 1876.0, "HSE06": 1872.0}, {"member": "4.75 g/cm³, cooled at 10 K/ps", "note": "Over 5 values, with a standard error of about 470. In 3, the form is shallow in r²SCAN, and may ionise in a larger cell. In 2, the form lies over another that a wider search found at its site.", "r²SCAN": 2512.0, "LAK": 2577.0, "HSE06": 2637.0}], "agreement": {"margin": 664.0, "all methods": {"on_each_member's_sign": {"agree": 4, "disagree": 0}, "on_each_pair's_order": {"agree": 1, "disagree": 0, "too_close_to_tell": 5}}, "LAK against r²SCAN": {"on_each_member's_sign": {"agree": 4, "disagree": 0}, "on_each_pair's_order": {"agree": 1, "disagree": 0, "too_close_to_tell": 5}, "mean_difference": 104.0, "mean_absolute_difference_as_percent_of_the_mean_size": 4.7, "mean_absolute_difference_in_changes_between_members_as_percent_of_their_mean_size": null}, "HSE06 against r²SCAN": {"on_each_member's_sign": {"agree": 4, "disagree": 0}, "on_each_pair's_order": {"agree": 1, "disagree": 0, "too_close_to_tell": 5}, "mean_difference": 100.0, "mean_absolute_difference_as_percent_of_the_mean_size": 4.5, "mean_absolute_difference_in_changes_between_members_as_percent_of_their_mean_size": null}}}]}